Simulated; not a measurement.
{"formula": "ScGeMoO6", "space_group": "P4_2nm", "property": "effective masses", "method": {"name": "r²SCAN+U without spin–orbit coupling or phonons, as the bare bands' conductivity masses, averaged over each edge's carriers at 300 K", "program": "The DFT code and BoltzTraP2 26.3.1"}, "notes": ["A carrier's mass is the harmonic mean over directions.", "The distance to the next band is the least at one k-point, among the states within 0.1 eV of the edge.", "The moments are held in their order, which a real crystal may have lost at 300 K. Another order, even of nearly the same energy, can halve or double a heavy mass.", "These masses can depend strongly on the U, and with the same U two codes differed by a quarter in one of our tests. Real carriers in such a crystal may hop as small polarons, which are left out.", "Coordinates of k are in the reciprocal axes of the conventional cell.", "The remaining notes are on the crystal's structure and ground state.", "The gap in r²SCAN+U may be too narrow, but a U on Mo or W can also open a gap in a crystal that is really a metal.", "r²SCAN+U can choose the wrong magnetic order, or give one to a crystal that really has none.", "A U can give moments to a compound with one d electron that really has none, as it does the metal SrVO₃, and VO₂, whose ions really pair."], "caution": "Some of these results are doubtful; see the notes after them.", "structure": {"cell": {"a": 4.59, "c": 9.198}, "sites": [["Sc", "2a", 0, 0, 0], ["Ge", "2a", 0, 0, 0.3373], ["Mo", "2a", 0, 0, 0.6687], ["O", "4c", 0.1839, 0.1839, 0.4988], ["O", "4c", 0.2036, 0.2036, 0.1845], ["O", "4c", 0.2101, 0.2101, 0.8319]], "relaxed_in": "r²SCAN+U (U = 2.7 eV on Mo)", "starting_structure": "a calculated one from the Alexandria database"}, "values": {"electron_mass_mₑ": 5.7, "electron_masses_by_direction_mₑ": {"in the ab plane": 4.7, "along c": 11}, "electron_density_of_states_mass_mₑ": 12, "effective_density_of_conduction_states_at_300_K_per_cm3": 1e+21, "conduction_bottom_at": "M", "distance_to_the_next_conduction_band_of_its_spin_eV": 0.02, "hole_mass_mₑ": 6.6, "hole_masses_by_direction_mₑ": {"in the ab plane": 9.0, "along c": 4.3}, "hole_density_of_states_mass_mₑ": 11, "effective_density_of_valence_states_at_300_K_per_cm3": 9.6e+20, "valence_top_at": "near k = (0.5, 0.07, 0.5)", "distance_to_the_next_valence_band_of_its_spin_eV": 0.39}, "ground_state": {"method": "r²SCAN+U", "program": "dft", "energy_above_hull_meV_per_atom": 51, "magnetic_order": "antiferromagnetic"}, "notes_on_the_results": {"notes": ["The conduction band comes within 0.02 eV of its bottom at a point near k = (0.5, 0.07, 0.5) too."], "on_the_method": {"known_error": "We have no test on magnets or on bands as narrow as its electrons' and holes', whose masses depend strongly on the functional and the U, and whose real carriers often hop as small polarons."}}, "run_times": {"this_property": ["r²SCAN+U single point with band energies, 5 runs (18 atoms, 192 k-points, spin-polarised): from 37 s (bands at 64 k-points) to 85 s (bands at 320 k-points) on 16 vCPUs (AMD EPYC), summing to 5.0 min.", "BoltzTraP2, band interpolation and Boltzmann transport (18 atoms, 8 bands, 498 irreducible k-points): 10 s on 4 vCPUs (AMD EPYC).", "Together these used 80 vCPU-minutes."]}}